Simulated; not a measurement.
{"material": "amorphous Hf₆₉Nb₂₅Bi₆ oxide", "family": "optical oxide films and glasses", "design": {"base": "Hf", "second": "Bi", "second_percent": 6, "third": "Nb", "third_percent": 25, "fourth": null, "fourth_percent": 0}, "nominal_atomic_percent": {"Bi": 1.94, "Hf": 22.29, "Nb": 8.08, "O": 67.69}, "method": "The learned potential PET-MAD-S 1.6 cooled 6 melts of about 99 atoms (starting temperature 4200 to 4500 K) at 92 to 98 K/ps, with its pressure corrected to DFT's, to 45% of their starting temperature, and then to 300 K in a few ps. r²SCAN+rVV10 then relaxed each glass's atoms and volume at 0 K. Springs kept the hot anions from pairing. So fast a quench leaves more disorder than a real glass has, and the composition may really crystallise or unmix. VASP then calculated the cells in r²SCAN+rVV10 at one k-point, without spin. A cell counts as relaxed if no force is over 0.15 eV/Å. A learned potential proposes how the ions follow a strain or a field, and directions in which it slides are pinned. That can leave one cell's modulus a fifth too high. The moduli are Voigt's averages, an upper bound. Neighbours are counted within 1.32 times the cation's usual distance to its three nearest anions, and their means are over the cations. The mean bond length averages each kind of bond's median. The formation energy is from the elements' crystals and molecules, whose runs had their own cutoff and k-meshes, with no correction. The electrons' responses are plain r²SCAN's. The spectrum is of independent electrons on a finer mesh, with the empty bands raised by HSE06's shift. Tauc's line is fitted where α is 30,000 to 200,000 per cm, and no gap is given where it ends well below the cells' lowest transitions. The index is at 633 nm, from ε∞ in a finite field, with that spectrum's dispersion.", "check_against_measurements": {"summary": "Against measurements on dense films and bulk glasses of oxides and oxynitrides, this method's mean error, and its root-mean-square error in a change, were: density 1% low and 5% (45 cases); Young's modulus 18% low and 21% (29 cases); index 1% high and 3% (34 cases); dielectric constant κ 3% low and 37% (76 cases); Tauc gap 13% low and 23% (31 cases, and 1 with no value). Over amorphous materials of all sorts, they were 1% high and 2% for 50 bond lengths, and 1% high and 13% for 53 coordination numbers. No formation energy or thermal conductivity was compared.", "properties": {"density": {"bar": "met", "least_change_taken_as_resolved": "12%"}, "Young's modulus": {"bar": "missed, with an error in a change of 21% (23% among films), against a bar of 11% and 64% for predicting no change", "least_change_taken_as_resolved": "26%"}, "refractive index": {"bar": "missed, with an error in a change of 4.1% among films, against a bar of 3.5% and 19% for predicting no change", "least_change_taken_as_resolved": "7%"}, "dielectric constant κ": {"bar": "missed, with an error in a change of 37% (45% among films), against a bar of 15% and 90% for predicting no change", "least_change_taken_as_resolved": "57%"}, "Tauc gap": {"bar": "missed, with an error in a change of 23%, against a bar of 9% and 39% for predicting no change", "least_change_taken_as_resolved": "26%"}, "mean bond length": {"bar": "missed, with an error in a change of 2.7% among films, against a bar of 2% and 22% for predicting no change", "least_change_taken_as_resolved": "4%"}, "mean coordination number": {"bar": "missed, with an error in a change of 13% (15% among films), against a bar of 10% and 69% for predicting no change", "least_change_taken_as_resolved": "17%"}}}, "density_g_per_cm3": {"mean": 7.894, "standard_error": 0.045, "cells": 6}, "youngs_modulus_gpa": {"mean": 117.615, "standard_error": 4.649, "cells": 6}, "refractive_index": {"mean": 2.138, "standard_error": 0.008, "cells": 4}, "static_dielectric_constant": {"mean": 18.911, "standard_error": 0.741, "cells": 4}, "tauc_gap_ev": {"mean": 4.367, "standard_error": 0.073, "cells": 4}, "mean_coordination": {"mean": 6.172, "standard_error": 0.048, "cells": 6}, "mean_bond_length_angstrom": {"mean": 2.086, "standard_error": 0.003, "cells": 6}, "formation_energy_ev_per_atom": {"mean": -3.366, "standard_error": 0.002, "cells": 6}, "reuss_lower_bound_on_youngs_modulus_gpa": 107.769, "neighbours": {"Bi": {"O": {"number": 5.5, "median_distance_angstrom": 2.329}}, "Hf": {"O": {"number": 6.424, "median_distance_angstrom": 2.104}}, "Nb": {"O": {"number": 5.646, "median_distance_angstrom": 1.972}}, "O": {"Bi": {"number": 0.164, "median_distance_angstrom": 2.329}, "Hf": {"number": 2.109, "median_distance_angstrom": 2.104}, "Nb": {"number": 0.674, "median_distance_angstrom": 1.972}}}, "spectrum": {"note": "Near and below the gap it includes the defect states that so fast a quench leaves.", "photon_energy_ev": [3.4, 3.9, 4.4, 4.9, 5.4, 5.9, 6.4, 6.9, 7.4], "epsilon_2": [0.0, 0.0, 0.096, 0.392, 1.26, 2.354, 3.497, 4.271, 4.94]}, "notes_on_the_results": {"remarks": ["HSE06's highest filled and lowest empty levels at Γ, which may be a defect's, lie 4.23, 3.94, 4.28, 4.19 eV apart in the cells. It puts the six levels on each side of the gap 1.07 eV further apart, on average, than r²SCAN does.", "Tauc's line is fitted to the cells' mean r²SCAN spectrum of independent electrons, raised by that much, where α is 30,000 to 200,000 cm⁻¹. α first reaches 10,000 cm⁻¹ at 4.45 eV and 100,000 cm⁻¹ at 5.25 eV.", "The cells' own indices are 2.127, 2.162, 2.138, 2.126, and those cells' mean density is 7.928 g/cm³."]}, "run_times": ["melt and quench on the learned potential PET-MAD-S 1.6 (with VASP's single points, to correct its pressure), 6 runs (99 atoms): 6,188 to 8,534 s each on 4 vCPUs (AMD EPYC).", "r²SCAN+rVV10 relaxation in VASP, 6 runs (99 atoms): 338 to 886 s each on 16 vCPUs (AMD EPYC, Intel Xeon).", "r²SCAN response to a field in VASP, 4 runs (99 atoms): 2,414 to 3,057 s each on 16 vCPUs (AMD EPYC).", "r²SCAN response to a field in VASP (again, by damped steps, as the Born charges had missed their sum rule), 2 runs (99 atoms): 4,885 to 5,458 s each on 16 vCPUs (AMD EPYC).", "r²SCAN+rVV10 force constants in VASP, 4 runs (99 atoms): 699 to 1,192 s each on 16 vCPUs (AMD EPYC, Intel Xeon).", "r²SCAN+rVV10 elastic constants in VASP, 6 runs (99 atoms): 934 to 2,097 s each on 16 vCPUs (AMD EPYC, Intel Xeon).", "HSE06 levels in VASP, 4 runs (99 atoms): 186 to 452 s each on 16 vCPUs (AMD EPYC, Intel Xeon).", "r²SCAN optical spectrum in VASP, 4 runs (99 atoms): 591 to 885 s each on 16 vCPUs (AMD EPYC, Intel Xeon)."]}